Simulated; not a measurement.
{"formula": "Ba2GdInSe5", "space_group": "Cmc2_1", "property": "Mössbauer parameters", "of": {"nucleus": "155Gd"}, "method": {"name": "r²SCAN+rVV10", "program": "dft", "known_error": "In our tests its isomer shifts missed 17 measured ones by 0.02 mm/s on average, of a range of 0.7."}, "notes": ["The parameters are for atoms at rest. Velocities are for the γ ray of 86.5 keV. The coupling is eQVzz, for the ground level's tabulated quadrupole moment Q of +1270 mb (Stone, IAEA, INDC(NDS)-0833, 2021).", "The isomer shift is against a source in SmPd₃, from the density at the nucleus by a straight line that is fitted to the measured shifts of 17 sites. Thirteen of those sites are in closely related silicides, and none is in an oxide. In our tests on three metals, Vzz was 0.4 to 1.6 times the measured one.", "Spin–orbit coupling is left out, which can move the gradients at and beside Gd and In. In our tests it moved some heavy elements' by next to nothing, and Bi's in Bi₂Se₃ by over half.", "The gradients are those of the magnetic state, whose order, uneven filling of the orbitals or slight distortion can give a site a gradient or an asymmetry that the structure's symmetry forbids.", "The remaining notes are on the crystal's structure and ground state.", "The gap in r²SCAN+rVV10 is typically 20 to 30% too narrow, by our tests.", "r²SCAN+rVV10 can choose the wrong magnetic order, or give one to a crystal that really has none."], "values": {"sites": {"Gd": {"isomer_shift_mm_per_s": 0.5, "quadrupole_coupling_mm_per_s": 1.5, "Vzz_1e21_V_per_m2": 3.42, "asymmetry": 0.76, "Vzz_axis": "at 78° to its shortest bond (to Se)"}}}, "structure": {"cell": {"a": 4.289, "b": 18.856, "c": 13.31}, "sites": [["Ba", "4a", 0, 0.1169, 0], ["Ba", "4a", 0, 0.1318, 0.3677], ["Gd", "4a", 0, 0.2106, 0.6645], ["In", "4a", 0, 0.4483, 0.2447], ["Se", "4a", 0, 0.049, 0.6316], ["Se", "4a", 0, 0.291, 0.0228], ["Se", "4a", 0, 0.3136, 0.3144], ["Se", "4a", 0, 0.3576, 0.6813], ["Se", "4a", 0, 0.4949, 0.9164]], "relaxed_in": "r²SCAN+rVV10", "starting_structure": "a measured one from the Crystallography Open Database"}, "ground_state": {"method": "r²SCAN+rVV10", "program": "dft", "energy_above_hull_meV_per_atom": 0, "magnetic_order": "antiferromagnetic"}, "notes_on_the_results": {"notes": ["No hyperfine field is given, since in our tests at Eu and Gd its contact part was 3 to 8 times the whole measured field."]}, "run_times": {"this_property": ["r²SCAN+rVV10 single point with electric field gradients (36 atoms, 40 k-points, spin-polarised): 5.1 min on 16 vCPUs (AMD EPYC)."]}}